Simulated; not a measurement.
{"series": "Wet etching of Si(NHSiH₃)(NH₂)₂–NHSiH₃, with 3 further water molecules", "what_changes": "the etchant", "about": "These values are gathered from the members' own records, and the series may have further members that aren't given here. A pair of members is compared in the methods that have both. The methods disagree on it if two put it in opposite orders, each by more than any stated margin, and it's otherwise too close to tell if one is within that margin. Signs are counted likewise. A percentage is null where the mean size is within the margin. Agreement between methods doesn't show that they're right.", "quantities": [{"quantity": "the free-energy barrier at 25 °C, in kJ/mol, as the largest rise from the separate reactants, their complex or an intermediate", "methods_and_checks": ["Each cluster is a free molecule, whose name gives the bond that breaks after a dash, or as atoms 1 and 2 of its SMILES, and one step's rate isn't a film's etch rate. The functionals' values are def2-TZVPD single points by PySCF 2.15.1, in SMD water unless another continuum is named, on B3LYP-D4's structures, which a learned potential proposed, and with B3LYP-D4's vibrations. Any CCSD(T) is Psi4 1.11's DLPNO, with MP2's correction to the basis limit and ωB97M-V's solvation. The separate reactants are the cluster alone, and the etchant with its waters, each at 1 mol/L but for water, which is pure. Every method's barrier is along the path whose top is the lowest found by ωB97M-V, though it may start from a minimum beside that path, and every method's highest free energy is on that same path, which needn't be the lowest by the other methods. These calculations missed their check against measurements. ωB97M-V's barriers are 13 kJ/mol (17%) off on average for molecules in water, and order 49 of 53 clearly different pairs rightly, but its differences are about as far off as the measured ones are large. Against films' etch rates it's 27 kJ/mol (30%) off for Si, Ge and their compounds, and 44 (54%) too low for metals' oxides. It orders only 24 of 35 clear pairs of films rightly, and wrongly makes nitride faster than silica in dilute HF, and Ge slower than Si in H₂O₂.", {"for": ["OH⁻", "H₃O⁺ (hydrolysis)", "water, helped by H₃PO₄", "water, helped by NH₃", "OH⁻ with N(CH₃)₄⁺"], "about": "Water's own path also runs in such a bath, so a barrier above water's doesn't mean that this etchant slows the step."}, {"for": ["two HF", "HF with H₃O⁺", "F⁻ with NH₄⁺", "HF₂⁻ with NH₄⁺", "HF with HCl", "HF with H₃PO₄", "H₃PO₄ with H₃O⁺", "OH⁻ with N(CH₃)₄⁺"], "about": "The etchant's parts start together, and the cost of bringing them together from a dilute bath is left out."}]}, {"quantity": "the path's highest free energy above the separate reactants at 25 °C, in kJ/mol", "methods_and_checks": ["Each cluster is a free molecule, whose name gives the bond that breaks after a dash, or as atoms 1 and 2 of its SMILES, and one step's rate isn't a film's etch rate. The functionals' values are def2-TZVPD single points by PySCF 2.15.1, in SMD water unless another continuum is named, on B3LYP-D4's structures, which a learned potential proposed, and with B3LYP-D4's vibrations. Any CCSD(T) is Psi4 1.11's DLPNO, with MP2's correction to the basis limit and ωB97M-V's solvation. The separate reactants are the cluster alone, and the etchant with its waters, each at 1 mol/L but for water, which is pure. Every method's barrier is along the path whose top is the lowest found by ωB97M-V, though it may start from a minimum beside that path, and every method's highest free energy is on that same path, which needn't be the lowest by the other methods. These calculations missed their check against measurements. ωB97M-V's barriers are 13 kJ/mol (17%) off on average for molecules in water, and order 49 of 53 clearly different pairs rightly, but its differences are about as far off as the measured ones are large. Against films' etch rates it's 27 kJ/mol (30%) off for Si, Ge and their compounds, and 44 (54%) too low for metals' oxides. It orders only 24 of 35 clear pairs of films rightly, and wrongly makes nitride faster than silica in dilute HF, and Ge slower than Si in H₂O₂.", {"for": ["OH⁻", "H₃O⁺ (hydrolysis)", "water, helped by H₃PO₄", "water, helped by NH₃", "OH⁻ with N(CH₃)₄⁺"], "about": "Water's own path also runs in such a bath, so a barrier above water's doesn't mean that this etchant slows the step."}, {"for": ["two HF", "HF with H₃O⁺", "F⁻ with NH₄⁺", "HF₂⁻ with NH₄⁺", "HF with HCl", "HF with H₃PO₄", "H₃PO₄ with H₃O⁺", "OH⁻ with N(CH₃)₄⁺"], "about": "The etchant's parts start together, and the cost of bringing them together from a dilute bath is left out."}], "members": [{"member": "water", "ωB97M-V": 81.6, "PBE0-D3(BJ)": 74.7, "r²SCAN-D4": 69.5, "LC-ωPBE-D3(BJ)": 76.9, "ωB97M-V in C-PCM": 84.6}, {"member": "OH⁻", "ωB97M-V": 58.8, "PBE0-D3(BJ)": 61.6, "r²SCAN-D4": 55.8, "LC-ωPBE-D3(BJ)": 62.9, "ωB97M-V in C-PCM": 66.4}, {"member": "H₃O⁺ (hydrolysis)", "ωB97M-V": 9.1, "PBE0-D3(BJ)": 2.7, "r²SCAN-D4": 2.8, "LC-ωPBE-D3(BJ)": 3.8, "ωB97M-V in C-PCM": 10.5}, {"member": "HF", "ωB97M-V": 20.1, "PBE0-D3(BJ)": 19.4, "r²SCAN-D4": 11.5, "LC-ωPBE-D3(BJ)": 15.8, "ωB97M-V in C-PCM": 30.0}, {"member": "F⁻", "ωB97M-V": 79.9, "PBE0-D3(BJ)": 83.0, "r²SCAN-D4": 73.1, "LC-ωPBE-D3(BJ)": 88.0, "ωB97M-V in C-PCM": 81.9}, {"member": "HF₂⁻", "ωB97M-V": 50.4, "PBE0-D3(BJ)": 43.9, "r²SCAN-D4": 30.7, "LC-ωPBE-D3(BJ)": 49.0, "ωB97M-V in C-PCM": 54.3}, {"member": "two HF", "ωB97M-V": 5.5, "PBE0-D3(BJ)": 8.5, "r²SCAN-D4": 3.4, "LC-ωPBE-D3(BJ)": 5.3, "ωB97M-V in C-PCM": 14.1}, {"member": "HF with H₃O⁺", "ωB97M-V": -16.5, "PBE0-D3(BJ)": -13.1, "r²SCAN-D4": -15.2, "LC-ωPBE-D3(BJ)": -16.1, "ωB97M-V in C-PCM": -17.8}, {"member": "F⁻ with NH₄⁺", "ωB97M-V": 60.1, "PBE0-D3(BJ)": 57.4, "r²SCAN-D4": 54.1, "LC-ωPBE-D3(BJ)": 61.9, "ωB97M-V in C-PCM": 61.5}, {"member": "HF₂⁻ with NH₄⁺", "ωB97M-V": 17.1, "PBE0-D3(BJ)": 23.4, "r²SCAN-D4": 14.3, "LC-ωPBE-D3(BJ)": 15.9, "ωB97M-V in C-PCM": 38.3}, {"member": "HF with HCl", "ωB97M-V": -19.1, "PBE0-D3(BJ)": -12.1, "r²SCAN-D4": -13.4, "LC-ωPBE-D3(BJ)": -17.3}, {"member": "HF with H₃PO₄", "ωB97M-V": 7.0, "PBE0-D3(BJ)": 5.4, "r²SCAN-D4": 0.4, "LC-ωPBE-D3(BJ)": 1.6, "ωB97M-V in C-PCM": 27.7}, {"member": "H₃PO₄", "ωB97M-V": 11.7, "PBE0-D3(BJ)": 5.2, "r²SCAN-D4": 5.3, "LC-ωPBE-D3(BJ)": 5.8, "ωB97M-V in C-PCM": 14.2}, {"member": "H₂PO₄⁻", "ωB97M-V": 32.6, "PBE0-D3(BJ)": 31.2, "r²SCAN-D4": 28.6, "LC-ωPBE-D3(BJ)": 26.7, "ωB97M-V in C-PCM": 48.4}, {"member": "H₃PO₄ with H₃O⁺", "ωB97M-V": -6.5, "PBE0-D3(BJ)": -9.6, "r²SCAN-D4": -6.4, "LC-ωPBE-D3(BJ)": -8.3}, {"member": "water, helped by H₃PO₄", "ωB97M-V": 17.4, "PBE0-D3(BJ)": 15.5, "r²SCAN-D4": 14.6, "LC-ωPBE-D3(BJ)": 14.6, "ωB97M-V in C-PCM": 30.2}, {"member": "water, helped by NH₃", "ωB97M-V": 69.7, "PBE0-D3(BJ)": 59.6, "r²SCAN-D4": 54.7, "LC-ωPBE-D3(BJ)": 63.8, "ωB97M-V in C-PCM": 80.6}, {"member": "OH⁻ with N(CH₃)₄⁺", "ωB97M-V": 54.1, "PBE0-D3(BJ)": 51.1, "r²SCAN-D4": 49.5, "LC-ωPBE-D3(BJ)": 52.5}, {"member": "HO₂⁻, keeping its O–O bond", "ωB97M-V": 70.5, "PBE0-D3(BJ)": 63.2, "r²SCAN-D4": 52.4, "LC-ωPBE-D3(BJ)": 72.3, "ωB97M-V in C-PCM": 69.1}]}, {"quantity": "the free energy of the whole reaction with the neutral reagent, between separate molecules with no explicit water at 25 °C, in kJ/mol", "methods_and_checks": ["Each cluster is a free molecule, whose name gives the bond that breaks after a dash, or as atoms 1 and 2 of its SMILES, and one step's rate isn't a film's etch rate. The functionals' values are def2-TZVPD single points by PySCF 2.15.1, in SMD water unless another continuum is named, on B3LYP-D4's structures, which a learned potential proposed, and with B3LYP-D4's vibrations. Any CCSD(T) is Psi4 1.11's DLPNO, with MP2's correction to the basis limit and ωB97M-V's solvation. The separate reactants are the cluster alone, and the etchant with its waters, each at 1 mol/L but for water, which is pure.", "Against eight measured equilibria, ωB97M-V's net reactions are 28 kJ/mol (109%) too favourable for the four in which HF replaces a borate's OH, and 6 (47%) off on average for the rest.", {"for": ["HF"], "about": "Against the NBS tables (Wagman et al., J. Phys. Chem. Ref. Data 11, Suppl. 2, 1982), ωB97M-V in SMD hydrates a lone HF 14 kJ/mol (43%) too weakly, and a water 4 kJ/mol (16%) too strongly, which by itself makes the side with HF too high."}], "members": [{"member": "water", "ωB97M-V": -39.1, "PBE0-D3(BJ)": -34.8, "r²SCAN-D4": -41.5, "LC-ωPBE-D3(BJ)": -33.9, "CCSD(T)": -37.4, "ωB97M-V in C-PCM": -44.4}, {"member": "HF", "ωB97M-V": -82.1, "PBE0-D3(BJ)": -77.0, "r²SCAN-D4": -86.6, "LC-ωPBE-D3(BJ)": -76.7, "CCSD(T)": -80.0, "ωB97M-V in C-PCM": -83.5}, {"member": "H₃PO₄", "note": "The form of N[Si](N)(N[SiH3])OP(=O)(O)O that is used has NH₃(Si) and O(P) in place of the named form's NH₂(Si) and OH(P), since none was found that is clearly lower by ωB97M-V.", "ωB97M-V": -66.4, "PBE0-D3(BJ)": -67.9, "r²SCAN-D4": -71.6, "LC-ωPBE-D3(BJ)": -69.9, "CCSD(T)": -65.5, "ωB97M-V in C-PCM": -59.1}], "agreement": {"margin": 4.0, "all methods": {"on_each_member's_sign": {"agree": 3, "disagree": 0}, "on_each_pair's_order": {"agree": 3, "disagree": 0}}, "PBE0-D3(BJ) against ωB97M-V": {"on_each_member's_sign": {"agree": 3, "disagree": 0}, "on_each_pair's_order": {"agree": 3, "disagree": 0}, "mean_difference": 2.63, "mean_absolute_difference_as_percent_of_the_mean_size": 5.8, "mean_absolute_difference_in_changes_between_members_as_percent_of_their_mean_size": 15.3}, "r²SCAN-D4 against ωB97M-V": {"on_each_member's_sign": {"agree": 3, "disagree": 0}, "on_each_pair's_order": {"agree": 3, "disagree": 0}, "mean_difference": -4.03, "mean_absolute_difference_as_percent_of_the_mean_size": 6.4, "mean_absolute_difference_in_changes_between_members_as_percent_of_their_mean_size": 6.5}, "LC-ωPBE-D3(BJ) against ωB97M-V": {"on_each_member's_sign": {"agree": 3, "disagree": 0}, "on_each_pair's_order": {"agree": 3, "disagree": 0}, "mean_difference": 2.37, "mean_absolute_difference_as_percent_of_the_mean_size": 7.5, "mean_absolute_difference_in_changes_between_members_as_percent_of_their_mean_size": 20.7}, "CCSD(T) against ωB97M-V": {"on_each_member's_sign": {"agree": 3, "disagree": 0}, "on_each_pair's_order": {"agree": 3, "disagree": 0}, "mean_difference": 1.57, "mean_absolute_difference_as_percent_of_the_mean_size": 2.5, "mean_absolute_difference_in_changes_between_members_as_percent_of_their_mean_size": 2.8}, "ωB97M-V in C-PCM against ωB97M-V": {"on_each_member's_sign": {"agree": 3, "disagree": 0}, "on_each_pair's_order": {"agree": 3, "disagree": 0}, "mean_difference": 0.2, "mean_absolute_difference_as_percent_of_the_mean_size": 7.5, "mean_absolute_difference_in_changes_between_members_as_percent_of_their_mean_size": 29.3}}}]}